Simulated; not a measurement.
{"property": "capture of carriers at a defect's level", "host": "wurtzite ZnO", "formula": "ZnO", "space_group": "P6_3mc", "defect": "Na on a site of Zn next to S on a site of O", "symbol": "Na_Zn–S_O", "level": "(+1/0)", "series": ["Capture at the levels of Na_Zn–S_O in wurtzite ZnO", "Capture at the (+1/0) level of Na_Zn in wurtzite ZnO, alone and with a neighbouring defect", "Capture at the (+1/0) level of S_O in wurtzite ZnO, alone and with a neighbouring defect"], "method": "Every value is calculated by DFT, and not measured, in our plane-wave PAW DFT code. Each is under its method's name: the screened hybrid HSE06; DD-r²SCAN, which is r²SCAN with a share of 1/ε∞ = 0.229 of unscreened exact exchange; the middle-range hybrid HISS; or plain r²SCAN, whose gap is too narrow. The cell has 140 sites, on r²SCAN's lattice, with one mean-value k-point and smooth cutoffs centred on 510 eV (HSE06 and HISS) and 540 eV (DD-r²SCAN and r²SCAN). Each charge's start came from a search of many sites, shapes and spins in r²SCAN and HSE06, on an earlier build. HSE06 relaxed those starts. To find two states that a downhill path joins, one charge's structure is then given the other charge and relaxed. Each method relaxed both states at those spins, and followed each along the line through the minima, with closed shells kept unpolarised. Lower electronic states were searched for at both minima's structures, and not at the other points. The points take a looser SCF tolerance than the default, which moved a test's energy by under 0.2 meV. Where the carrier leaves its orbital on the defect, the difference of the two curves is extended as a straight line. Levels have Kumagai and Oba's correction (Phys. Rev. B 89, 195205), and count from that method's own band edges. The ions beyond the cell are added, as a second vibration that a point charge displaces, to the relaxation energies, Huang–Rhys factors, light, barriers and cross-sections. Cross-sections follow Alkauskas, Yan and Van de Walle (Phys. Rev. B 90, 075202), on each method's anharmonic curves. All take HSE06's electron–phonon coupling with the bands within 26 meV of the edge, uncorrected for the cell's charge, and a point charge's Sommerfeld factor at HSE06's harmonic mean mass. That analysis is by our own code. There is no spin–orbit coupling, dispersion term, vibrational entropy or narrowing of the gap by vibrations.", "lab_check": {"result": "This kind missed most of the marks that were set before it was compared with measurements. Only its levels passed. The figures are HSE06's, mostly for Si, Ge and GaN, and no gate oxide or silicon nitride was checked.", "levels": "Passed in HSE06 and DD-r²SCAN, and missed in the other two. 55 of 57 were found, and missed by 0.13 eV on average (10% of the gap), and by up to 0.67. DD-r²SCAN's missed by 0.13, HISS's by 0.18 and r²SCAN's by 0.28. Differences within a host missed by 0.14 eV, which is 90% of their mean size, though those over 0.2 eV had the right sign in 93% of pairs. The only three in oxides (Ga₂O₃ and ZnO) were all about 0.4 eV too shallow (34 to 71% of their depth). HSE06's gaps of GaN and AlN are 8% too narrow, and the other hybrids' 5 to 16% too wide. Oxides' gaps may be further off.", "relaxation_energies": "Missed. 20 were too large by 0.17 eV on average (53% of the measured mean), as an offset and not a factor, and the other hybrids' were larger still. In GaN about 0.07 eV of that comes from how the measured ones are defined. Changes within a host were good to 28%, and those over 0.1 eV had the right sign in 96% of pairs. Ten phonon energies were 37% too low, largely as they leave out the ions beyond the cell.", "light": "Missed. All 16 energies were too low, by 0.45 eV on average (17%; DD-r²SCAN's missed by 12% and HISS's by 11%) and by up to 1.3 in ZnO, though changes over 0.2 eV within a host all had the right sign. Ten widths in GaN were within 11% on average, but their order was unreliable.", "cross_sections": "Missed badly. 30 of 44 got a value. The 16 that release under three times their relaxation energy were off by a median factor of 10, and by up to 10⁵. The other 14 were off by a median factor of about 6,000, and by up to 10¹⁰ or more, nearly all too low, as were all 7 at attractive centres.", "barriers": "Missed. The cross-sections' own had a value for only 11, which missed by 0.02 eV on average, or as much as their size. Of the 16 classical barriers on the curves, 8 were under 0.1 eV, and the rest were 0.12 to 2.3 eV. So a high barrier or a small cross-section here doesn't show that the real capture is slow."}, "known_error": "A random sample, of 69 levels of 25 defects, was repeated in HSE06 in a cell about twice as large, at one k-point. In gaps over 2 eV the levels moved by 0.3% of the gap on average, the relaxation energies by 1.5% of their mean and the barriers by 5% of theirs. In narrower gaps those were 1.3%, 7% and 27%, the last mostly in a few cases. Cross-sections typically moved under twofold, but at worst by over 10⁵ (in Ge). By the later, fuller set of those repeats, about one in nine distances between the minima, and one in seven Huang–Rhys factors, moved by 10% or more. Searching 26 crossings in all coordinates changed their barriers by about 20% of their mean, and lowered 5 by over 0.1 eV. In a small cell, VASP's HSE06 repeated 172 sums of the two relaxation energies to 0.3% of their mean in the wider gaps, and to 0.5% in the narrower. In one more it ended in another electronic state, and was 55% higher. A barrier that rests on an extended curve is rough. Searching 61 defects again, with three times the random moves, found a lower state at 7 of their 183 stable charges (4%).", "definitions": "Q is the mass-weighted distance along the straight line from the higher charge's minimum (x = 0) to the lower's (x = 1). A charge's relaxation energy is its energy at the other's structure above its own minimum. Its phonon energy is from the cell's curvature along Q about that minimum, and its Huang–Rhys factor counts the phonons in its relaxation. A barrier on the curves is the least classical energy at which the two states meet, with the carrier at its band's edge. Tunnelling or a crossing off the line can make a real activation energy far lower, and a repulsive centre's field adds to it. Marcus's is (released − λ)²/4λ, for the mean relaxation energy λ, where the two are within twofold. A capture is inverted if it releases more than the final charge's relaxation energy. Light's energies are vertical ones, between the level and that band's edge. They're given where they lie in the gap and both charges keep the carrier on the defect, and don't show that it glows. A width is at half height, for a Gaussian. It takes one vibration along the line for all those in the cell, and so is narrower than they would give wherever soft and stiff ones both take part. A cross-section is for direct capture by many phonons alone, into one final structure, and is the coefficient over √(3kT/m), with the density-of-states mass. It leaves out capture through excited or hydrogen-like states, other vibrations, Auger capture and light, so a real one can be far larger. The carrier is taken to be in its band, though many oxides trap holes by themselves. A host's atom between the sites, with an empty site beside it, has sometimes just swung aside by about 1 Å, with its bonds whole. A small v is a vacancy.", "notes_with_values_in_HSE06_unless_they_name_another_method": ["Some of these results are doubtful; see the notes after them."], "band_gap_eV": {"HSE06": 2.54, "DD-r²SCAN": 3.35, "HISS": 3.46, "r²SCAN": 1.26}, "level_above_valence_band_eV": {"HSE06": 1.24, "DD-r²SCAN": 1.49, "HISS": 1.69}, "distance_between_the_minima_u½Å": {"HSE06": 8.87, "DD-r²SCAN": 9.01, "HISS": 9.08}, "longest_move_of_an_atom_Å": {"HSE06": 1.06, "DD-r²SCAN": 1.06, "HISS": 1.07}, "part_of_each_relaxation_energy_from_ions_beyond_the_cell_eV": 0.21, "states": [{"charge": 1, "net_spin_μB": 0, "structure_in_HSE06": "One Na lies between the sites, with 5 O at 2.15 to 2.72 Å, 2 Zn at 2.60 to 2.79 Å and 1 S at 2.66 Å. One S lies 0.72 Å from a 4-fold site of O, with 1 O at 1.69 Å, 2 Zn at 2.30 to 2.31 Å and 1 Na at 2.66 Å. A 4-fold site of Zn is empty, 1.23 Å from the Na and 1.45 Å from the S. Those two atoms are 2.66 Å apart. Of the host's other atoms, these have drawn apart: Zn–O from 1.97 to 3.38 Å.", "relaxation_is_a_rough_one_from_an_extended_curve_in": "DD-r²SCAN and HISS", "relaxation_energy_eV": {"HSE06": 1.91, "DD-r²SCAN": 2.14, "HISS": 2.81}, "phonon_energy_meV": {"HSE06": 68, "DD-r²SCAN": 69, "HISS": 73}, "Huang_Rhys_factor": {"HSE06": 28.0, "DD-r²SCAN": 31.0, "HISS": 39.0}}, {"charge": 0, "net_spin_μB": 1, "structure_in_HSE06": "One Na lies 0.58 Å from a 4-fold site of Zn, with 3 O at 2.12 to 2.13 Å and 1 S at 2.59 Å. One S lies on a 4-fold site of O, with 3 Zn at 2.28 to 2.30 Å and 1 Na at 2.59 Å. Those two atoms are 2.59 Å apart.", "relaxation_is_a_rough_one_from_an_extended_curve_in": "HSE06, DD-r²SCAN and HISS", "relaxation_energy_eV": {"HSE06": 2.58, "DD-r²SCAN": 2.68, "HISS": 2.86}, "phonon_energy_meV": {"HSE06": 39, "DD-r²SCAN": 39, "HISS": 40}, "Huang_Rhys_factor": {"HSE06": 65.0, "DD-r²SCAN": 66.0, "HISS": 69.0}}], "electron_capture": {"reaction": "Na_Zn–S_O(+1) + e⁻ → Na_Zn–S_O(0)", "centre": "attractive", "energy_released_eV": {"HSE06": 1.3, "DD-r²SCAN": 1.86, "HISS": 1.77}, "barrier_rests_on_an_extended_curve_in": "HSE06 and DD-r²SCAN", "barrier_on_the_curves_eV": {"HSE06": "0.3 to 0.4, by where the extension begins"}, "Marcus's_barrier_eV": {"HSE06": 0.1, "DD-r²SCAN": 0.03, "HISS": 0.1}, "no_cross_section": "No usable electron–phonon coupling was obtained."}, "hole_capture": {"reaction": "Na_Zn–S_O(0) + h⁺ → Na_Zn–S_O(+1)", "centre": "neutral", "energy_released_eV": {"HSE06": 1.24, "DD-r²SCAN": 1.49, "HISS": 1.69}, "barrier_rests_on_an_extended_curve_in": "DD-r²SCAN", "Marcus's_barrier_eV": {"HSE06": 0.11, "DD-r²SCAN": 0.09, "HISS": 0.12}, "no_cross_section": "No usable electron–phonon coupling was obtained."}, "agreement_between_methods": {"the_level_lies": {"in the gap's lower half": "HSE06, DD-r²SCAN and HISS"}, "the_lower_barrier_on_the_curves_is": {"the electron's": "DD-r²SCAN and HISS"}, "the_electron's_capture_is": {"not inverted": "HSE06, DD-r²SCAN and HISS"}, "the_hole's_capture_is": {"not inverted": "HSE06, DD-r²SCAN and HISS"}, "range_of_λ_among_the_hybrids_as_percent_of_its_mean": 24}, "atoms_in_HSE06": {"orbital_that_takes_the_carrier": "By Löwdin's projections at x = 0.44 and one k-point, which can make like atoms differ, it has 44% on S1 (mostly p) and 29% on O1 (mostly p), and 4% on the half of the atoms that is furthest from the defect.", "bonds_and_near_distances_that_change_most_Å_from_+1_to_0": ["O1–S1 1.694 → 3.461", "Zn3–O1 3.378 → 1.932", "Zn4–S1 2.863 → 2.279", "O5–Na1 2.724 → 3.282", "O4–Na1 2.724 → 3.264", "O6–Na1 2.835 → 3.279"], "columns": "atom | place at x = 0, in Å from the defect's middle | move to x = 1, in Å | moments at x = 0 and 1, in μB | Bader charges likewise", "nearest_atoms": ["Na1 | -0.93 0.71 0.55 | 0.48 -0.31 -0.28 | 0.00 0.02 | 0.85 0.84", "S1 | 0.92 -0.83 -0.59 | 0.74 0.00 -0.03 | 0.00 0.62 | -0.06 -0.64", "O1 | -0.76 -1.04 -0.74 | -1.05 0.11 0.08 | 0.00 0.03 | -1.22 -1.32", "O2 | -0.03 0.15 2.42 | 0.05 -0.03 -0.09 | 0.00 0.04 | -1.33 -1.32", "O3 | -0.07 2.28 -0.66 | 0.08 -0.03 -0.01 | 0.00 0.03 | -1.32 -1.32", "Zn1 | 1.61 -2.90 0.13 | -0.03 -0.06 0.06 | 0.00 0.02 | 1.22 1.23", "Zn2 | 1.60 -0.81 -2.80 | -0.02 0.03 -0.12 | 0.00 0.02 | 1.22 1.24", "O4 | -3.17 0.12 1.99 | -0.03 -0.01 0.02 | 0.00 0.00 | -1.31 -1.31", "O5 | -1.58 2.92 2.00 | -0.01 0.01 0.02 | 0.00 0.00 | -1.31 -1.31", "Zn3 | -3.69 0.35 0.17 | 0.40 -0.26 -0.15 | 0.00 0.00 | 1.24 1.29", "O6 | -3.19 2.02 -0.56 | -0.01 -0.04 0.00 | 0.00 0.00 | -1.30 -1.31", "Zn4 | 3.42 0.31 0.20 | 0.03 0.00 0.00 | 0.00 0.02 | 1.27 1.23"]}, "curves_in_HSE06": {"columns": "x | Q in u½Å | the cell's energy in eV above its own minimum, of Na_Zn–S_O(+1) | of Na_Zn–S_O(0). Brackets mark a point that the curve leaves out, as one charge's electrons are changing their state there or before it, and a dash one that wasn't obtained.", "points": ["-0.21 | -1.84 | 2.670 | (4.426)", "-0.17 | -1.47 | 1.454 | (3.210)", "-0.12 | -1.05 | 0.627 | (2.380)", "-0.09 | -0.77 | 0.302 | (2.052)", "0.00 | 0.00 | 0.000 | (1.719)", "0.11 | 0.99 | 0.273 | (1.678)", "0.22 | 1.97 | 0.807 | 1.351", "0.33 | 2.96 | 1.351 | 1.054", "0.44 | 3.94 | 1.775 | 0.849", "0.56 | 4.93 | 2.015 | 0.687", "0.67 | 5.92 | 2.065 | 0.520", "0.78 | 6.90 | (1.961) | 0.321", "0.89 | 7.89 | (1.793) | 0.110", "1.00 | 8.87 | (1.701) | 0.000", "1.14 | 10.08 | (2.008) | 0.305", "1.18 | 10.50 | (2.329) | 0.628", "1.26 | 11.14 | (3.151) | 1.452", "1.32 | 11.71 | (4.364) | 2.669"]}, "host_crystal": {"primitive_cell_Å": ["3.2354 0.0000 0.0000", "-1.6177 2.8020 0.0000", "0.0000 0.0000 5.2115"], "supercell_matrix": [[2, 4, -1], [1, -3, -1], [-4, -3, -1]], "nearest_image_Å": 12.4, "means_over_directions_in_r²SCAN": {"optical_permittivity": 4.36, "static_permittivity": 9.08, "mean_longitudinal_optical_phonon_meV": 70}, "masses_of_one_band_and_valley_in_HSE06": {"electron": {"density_of_states": 0.25, "harmonic_mean": 0.25}, "hole": {"density_of_states": 1.7, "harmonic_mean": 0.7}}}, "notes_on_the_results": {"notes_with_values_in_HSE06_unless_they_name_another_method": ["In Na_Zn–S_O(+1), Na has left its site.", "At the other charge's structure Na_Zn–S_O(+1) has a lower electronic state than the one whose values are given: by 0.35 eV in HSE06 (net spin 2 μB).", "This Na_Zn–S_O(0) lies 0.06 eV above the lowest that was found at that charge. The level between the two charges' lowest states is at 1.18 eV from the valence band's edge.", "Na_Zn–S_O(0) is never the lowest charge (a negative U), by at least 0.25 eV: +1 and -1 are equal at 0.93 eV from the valence band's edge.", "When the lowest Na_Zn–S_O(0) was given a hole, it relaxed to a state 1.54 eV above the lowest Na_Zn–S_O(+1).", "In HSE06 the relaxation energy of Na_Zn–S_O(+1) is from a calculated point that the curves leave out, where the carrier has partly spread. The extended curve passes above it, at 2.19 eV, since the spreading lowers that point and the extension can overshoot.", "In HSE06, DD-r²SCAN and HISS a curve has a hump between the minima, so the straight line is a poor path, and its barriers, phonon energies and cross-sections may be far off.", "In r²SCAN a carrier spread over the cell on relaxing, so there are no values."]}, "run_times": ["HSE06 relaxation and search for lower electronic states in our DFT code, 4 runs (140 atoms): 22 to 52 s each on one H100.", "HSE06 in our DFT code: both charges' relaxations, the points of both curves, and the searches for lower electronic states (140 atoms): 236 s on one H100.", "HSE06 relaxation of the perfect supercell, and band edges in the primitive cell, in our DFT code (140 atoms): 13 s on one H200.", "DD-r²SCAN in our DFT code: both charges' relaxations, the points of both curves, and the searches for lower electronic states (140 atoms): 347 s on one H100.", "DD-r²SCAN relaxation of the perfect supercell, and band edges in the primitive cell, in our DFT code (140 atoms): 17 s on one H200.", "HISS in our DFT code: both charges' relaxations, the points of both curves, and the searches for lower electronic states (140 atoms): 333 s on one H100.", "HISS relaxation of the perfect supercell, and band edges in the primitive cell, in our DFT code (140 atoms): 26 s on one H200.", "r²SCAN in our DFT code: both charges' relaxations, the points of both curves, and the searches for lower electronic states (140 atoms): 1,165 s on 32 vCPUs (AMD EPYC 9755).", "r²SCAN relaxation of the perfect supercell, and band edges in the primitive cell, in our DFT code (140 atoms): 12 s on 32 vCPUs (AMD EPYC)."]}